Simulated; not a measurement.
{"formula": "KTaO3", "space_group": "Pm-3m", "property": "sound speeds, the Debye temperature, and rough estimates of the thermal conductivity", "method": {"name": "Christoffel's equation for sound, starting from the crystal as relaxed in vdW-DF2", "program": "VASP 6.6.1", "run_in": "vdW-DF2", "by_quantity": ["Debye temperature, longitudinal speed of sound, transverse speed of sound: vdW-DF2, from the elastic constants"], "in_general": "The elastic constants, from strained cells in the ground state's own method, give the speeds and the Debye temperature. Cahill's model gives the conductivity of a glass, and Slack's formula a rough one for the crystal, with no scattering calculated and the anharmonicity guessed from Poisson's ratio. In our test on 51 measured crystals, with r²SCAN's elastic constants, Slack's was typically off by a factor of 2.6, either way. The ground state's own program gives the stresses. Our own scripts fit the elastic constants to them, and apply the published formulas."}, "values": {"longitudinal_sound_speed_of_a_polycrystal_in_km/s": 7.11, "shear_sound_speed_of_a_polycrystal_in_km/s": 4.21, "Debye_mean_of_the_sound_speeds_in_km/s": 4.64, "highest_sound_speed_in_any_direction_in_km/s": 7.65, "lowest_sound_speed_in_any_direction_in_km/s": 3.82, "acoustic_impedance_of_a_polycrystal_in_MRayl": 46.8, "Debye_temperature_from_the_elastic_constants_in_K": 579, "least_lattice_thermal_conductivity_at_300_K_by_Cahill's_model_in_W/(m_K)": 1.23, "lattice_thermal_conductivity_at_300_K_by_Slack's_formula_in_W/(m_K)": 46.0}, "structure": {"cell": {"a": 4.074}, "sites": [["K", "1a", 0, 0, 0], ["Ta", "1b", 0.5, 0.5, 0.5], ["O", "3c", 0, 0.5, 0.5]], "relaxed_in": "vdW-DF2", "starting_structure": "a measured one from the Crystallography Open Database"}, "notes_on_the_results": {"notes": ["Sound, from the elastic constants by VASP's vdW-DF2: in a polycrystal 7.11 km/s lengthwise and 4.21 in shear, from a bulk modulus of 178 GPa, a shear modulus of 117 GPa and a density of 6.58 g/cm³. Its acoustic impedance is 46.8 MRayl.", "The three waves' speeds in km/s are 7.65, 3.82 and 3.82 along a. Over all directions they range from 3.82 to 7.65.", "Debye temperature: 579 K, from a mean speed of 4.64 km/s, which is over the single crystal's directions and weights the slowest waves most.", "Cahill's model gives 1.23 W/(m K) at 300 K for the conductivity that its lattice would have as a glass, which is roughly the least that it could have.", "Slack's formula gives 46 W/(m K) at 300 K, for 5 atoms in the primitive cell and a Grüneisen parameter of 1.41, which is only guessed from Poisson's ratio, 0.23. No scattering of phonons was calculated."]}, "run_times": {"this_calculation": ["The learned potential PET-OMat, finite-difference Hessian to precondition DFT's relaxation, 2 runs (5 atoms): 1 s each on 4 vCPUs (AMD EPYC).", "VASP, vdW-DF2 relaxation in a fixed cell for the elastic constants, 2 runs (5 atoms, 256 k-points, 1 step): 44 to 57 s each on 16 vCPUs.", "Together these used 27 vCPU-minutes."]}}